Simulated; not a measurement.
{"property": "how strain changes a point defect's energies", "host": "fcc Pt", "formula": "Pt", "defect": "Nb on a site of Pt", "symbol": "Nb_Pt", "method": "Plane-wave PAW DFT, in a supercell of 108 sites with 6×6×6 k-points, Methfessel–Paxton smearing of 0.2 eV and the defect's own symmetry, at 0 K and without vibrations, dispersion or spin–orbit coupling. It started on that site and was rattled and relaxed, and no other site was searched. PBEsol relaxed the atoms to 0.005 eV/Å without strain, and to 0.01 at each strain of the series. r²SCAN and RPBE each moved the atoms again, without strain. Each method has its own lattice and elastic constants, and its cutoff's middle is 390 eV in PBEsol, 570 eV in r²SCAN and 390 eV in RPBE. Each relaxed cell was searched for lower electronic states of that symmetry. A strained one starts from the unstrained structure and magnetic order, so another form may come lower under strain. Dipoles come from the stress less the perfect supercell's, averaged over the defect's own symmetry.", "known_error": "On about 4×4×4 k-points the main method (PBEsol, or RPBE in Fe, Co and Ni) missed 63 measured volumes of solutes and vacancies in elemental metals by just over 25% of their mean size on average, with every clear sign right, which narrowly fails a mark that was set beforehand. It was worst in iron and for both vacancies that were checked, whose contractions came out about twice the measured ones. No compound was checked. The series' departures from straight lines depend on the k-mesh, and are unsure.", "definitions": "Strain and stress are positive in tension. The conventional cell's a lies along x and its b in the plane of x and y, and tensors are listed as xx, yy, zz, yz, xz and xy. The elastic dipole is minus the formation energy's slope in the strain, with the atoms' chemical potentials fixed. The relaxation volume is that energy's slope in the pressure, where 1 Å³ is 6.24 meV/GPa. It's the crystal's change of volume at a fixed number of sites. An atom's listed neighbours are only its nearest, and may leave out bonds that are over about a tenth longer. Under biaxial strain the crystal is a film on the named plane with a free face, and under uniaxial stress a bar along the named direction with free sides, both by linear elasticity.", "notes": ["r²SCAN has no value for the defect, since the perfect supercell fell into another electronic state."], "host_crystal": {"space_group": "Fm-3m", "a_b_c_Å": {"PBEsol": [3.918, 3.918, 3.918], "r²SCAN": [3.94, 3.94, 3.94], "RPBE": [3.992, 3.992, 3.992]}, "volume_per_atom_Å3": {"PBEsol": 15.03, "r²SCAN": 15.29, "RPBE": 15.91}, "bulk_modulus_GPa": {"PBEsol": 288, "r²SCAN": 272, "RPBE": 231}, "elastic_constants_in_PBEsol_GPa": {"C11": 359, "C12": 253, "C44": 76}}, "structure_in_PBEsol": {"point_group_within_0.04_Å": "m-3m", "in_words": "One Nb has 12 Pt at 2.74 Å, and lies on a site of Pt, which in the perfect crystal has 12 neighbours at a mean 2.77 Å.", "nearest_atoms_Å": ["Nb 0.00 0.00 0.00", "Pt 1.94 1.94 0.00", "Pt 1.94 0.00 1.94", "Pt 1.94 0.00 -1.94", "Pt -1.94 1.94 0.00", "Pt -1.94 -1.94 0.00", "Pt 0.00 -1.94 -1.94", "Pt -1.94 0.00 1.94", "Pt 0.00 1.94 1.94", "Pt 0.00 -1.94 1.94", "Pt 1.94 -1.94 0.00", "Pt -1.94 0.00 -1.94", "Pt 0.00 1.94 -1.94"]}, "Bader_charges_and_volumes_in_PBEsol": "Nb +1.64 e and 11.2 Å³", "elastic_dipole_eV": {"PBEsol": [2.6, 2.6, 2.6, 0.0, 0.0, 0.0], "RPBE": [1.9, 1.9, 1.9, 0.0, 0.0, 0.0]}, "relaxation_volume_Å3": {"PBEsol": 1.5, "RPBE": 1.3}, "slopes_of_the_formation_energy": {"meV_per_%_of_biaxial_strain": {"(1 1 1)": {"PBEsol": -21, "RPBE": -14}}, "meV_per_%_of_strain_under_uniaxial_stress": {"[1 0 0]": {"PBEsol": -5, "RPBE": -3}}}, "agreement_of_the_methods": "Each of the defect's volumes and slopes has 2 methods. Of the 2 that aren't close to zero, they agree on every sign, and their range is a median 19% of the largest size.", "series_in_PBEsol": {"hydrostatic_pressure": {"volume_change_%": [-1.5, 0.0, 1.5], "pressure_GPa": [4.5, 0.0, -4.13], "defect": {"change_in_formation_energy_meV": [40, 0, -39], "mean_distance_from_Nb_to_its_12_nearest_Pt_Å": [2.729, 2.741, 2.752]}}, "biaxial_strain_on_(1 1 1)": {"strain_%": [-2.0, -1.0, 0.0, 1.0, 2.0], "stress_GPa": [-8.05, -3.65, 0.0, 3.17, 6.1], "volume_change_per_unit_strain": 0.78, "defect": {"change_in_formation_energy_meV": [101, 36, 0, -4, 20], "mean_distance_from_Nb_to_its_12_nearest_Pt_Å": [2.728, 2.734, 2.741, 2.747, 2.753]}}, "uniaxial_stress_along_[1 0 0]": {"strain_%": [-1.0, 0.0, 1.0], "stress_GPa": [-1.44, 0.0, 1.56], "volume_change_per_unit_strain": 0.17, "defect": {"change_in_formation_energy_meV": [6, 0, -3], "mean_distance_from_Nb_to_its_12_nearest_Pt_Å": [2.74, 2.741, 2.742]}}}, "run_times": ["PBEsol relaxation, in the DFT code (108 atoms): 65 s on 32 vCPUs (Intel Xeon).", "PBEsol relaxation and search for lower states of the perfect supercell, in the DFT code (108 atoms): 134 s on 32 vCPUs (AMD EPYC).", "PBEsol relaxation and search for lower states, in the DFT code (108 atoms): 378 s on 32 vCPUs (Intel Xeon).", "PBEsol relaxations and searches for lower states under strain of the perfect supercell, in the DFT code, 3 runs (108 atoms): 250 to 913 s each on 32 vCPUs (AMD EPYC).", "PBEsol relaxations and searches for lower states under strain, in the DFT code, 3 runs (108 atoms): 464 to 3,716 s each on 32 vCPUs (AMD EPYC, Intel Xeon).", "r²SCAN relaxation and search for lower states of the perfect supercell, in the DFT code (108 atoms): 487 s on 32 vCPUs (Intel Xeon).", "r²SCAN relaxation and search for lower states, in the DFT code (108 atoms): 1,002 s on 32 vCPUs (AMD EPYC).", "RPBE relaxation and search for lower states of the perfect supercell, in the DFT code (108 atoms): 155 s on 32 vCPUs (AMD EPYC).", "RPBE relaxation and search for lower states, in the DFT code (108 atoms): 1,042 s on 32 vCPUs (Intel Xeon)."]}